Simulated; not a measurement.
{"material": "amorphous SiO₂/largely crystalline HfO₂ with an oxide layer of 50% Pm and 50% Sm, at 10.9×10¹⁴ cations/cm²", "family": "thinner and thicker dipole layers between amorphous silica and largely crystalline hafnia", "design": {"dopant": "Pm", "codopant": "Sm", "share": 50, "cations": 12}, "added_cations_1e14_per_cm2": {"Pm": 5.44, "Sm": 5.44}, "method": "Learned potentials made this structure. NEP89 quenched the two films, and PET-MAD relaxed them, and then, with every mass set to 25 u, melted the middle of the stack at 5000 K, held it at 3200 K for 4.5 ps, cooled it to 1400 K in 9 ps and then to 100 K, and relaxed it. r²SCAN in our DFT code at 500 eV (PAW, Γ point, dipole correction) then relaxed it for up to 12 steps, towards 0.12 eV/Å. Atoms tagged 0 stayed where the potentials put them, and those tagged 2 moved as one body. The undoped stacks' and crystalline oxides' values were calculated beforehand in our DFT code, with the same PAW files. A threshold shift is the vacuum step of a blank, which is the same stack with a layer of HfO₂, less this stack's. The learned potential is poor for open 4f shells, so it melted La in place of Pm, and only the DFT relaxation tells the two apart. There Pm is trivalent, with its 4f electrons held in the core, so their levels are left out of the gap. The learned potential is poor for open 4f shells, so it melted Y in place of Sm, and only the DFT relaxation tells the two apart. There Sm is trivalent, with its 4f electrons held in the core, so their levels are left out of the gap. The blank's layer has as many cations as this one. What HSE06 adds to the blank is taken from a blank with eight. No cell was tested for whether bonds still join the silica to the hafnia.", "check_against_measurements": "At this dose the method failed its check. With La, Al and Y, mean shifts from the blank were 0.37 V off, where predicting no shift gives 0.29, though the three came out in the measured order. From the stack with no layer, which wasn't the check's zero, they were 0.20 V off. The measured values were interpolated or scaled from other doses, and the other elements and quantities are unchecked at this one. No measured shift was compared for Pm. No measured shift was compared for Sm.", "limits": "There is no silicon channel, gate metal or fixed charge, and the layer was put at the interface by hand. The potentials have no explicit long-range electrostatics. PET-MAD's energies favour large dipoles more than r²SCAN's do, so it probably exaggerates differences between layers. The slab's free faces can set its gap. The melt's height is fixed by an assumed volume for each oxide, which the added thickness mostly repeats.", "note": "This is one small glass. Its step scatters from glass to glass by 0.6 to 1.2 V, depending on the layer, so only the mean of many is a prediction. A state's shares are as our DFT code divides it among the atoms, and another division would give other shares.", "caution": "Some of these results are doubtful; see the notes after them.", "zero_of_the_shifts": "The blank only adds HfO₂ to HfO₂, which should shift nothing, yet its vacuum step lies 0.41 ± 0.05 V from that of the stack with no layer, for an unknown cause. So the zero of these shifts is unsure by about that much, and those from the blank were mostly more negative than the measured ones.", "threshold_shift_of_all_cells_V": {"mean": -0.766, "standard_error": 0.071, "cells": 128, "mean_from_the_stack_with_no_layer": -0.356}, "r2SCAN": {"vacuum_step_hafnia_less_silica_eV": -1.038, "slab_gap_eV": 4.211, "highest_filled_state_shares": {"O": 0.95, "Si": 0.0, "Hf": 0.03, "Pm": 0.01, "Sm": 0.01}, "lowest_empty_state_shares": {"O": 0.39, "Si": 0.0, "Hf": 0.61, "Pm": 0.0, "Sm": 0.0}, "threshold_shift_V": -0.03, "largest_force_left_eV_per_angstrom": 0.105, "dopants": {"Pm": {"effective_coordination_number": 5.46, "oxygen_bond_angstrom": 2.374, "share_of_its_oxygens_on_Si": 0.4, "share_of_its_oxygens_on_Hf": 0.63}, "Sm": {"effective_coordination_number": 5.18, "oxygen_bond_angstrom": 2.317, "share_of_its_oxygens_on_Si": 0.57, "share_of_its_oxygens_on_Hf": 0.47}}, "Si_O_Si_bridges": 38, "oxygens_on_one_Si": 20, "O_O_bonds": 0}, "structure_from_the_learned_potentials": {"cell_angstrom": [10.5, 10.5, 31.0], "elements": "O O Si O Si O Si O O O O Si O Si O O Si O O O O O O Si O O O O Si O O O Si Si Si O O Si O O Si O Si O O Si Si O O Si O Si Si O Si Si O O O O O O O O O O O Si O O Si Si Hf O O Hf O Hf Hf O O O O O O Hf O Hf O O O O O Hf Hf O Hf Hf O O Hf Hf O O Hf Hf Hf O O Hf O Hf O O O O O O Hf Hf O O O Hf O Hf O O O O O O O O O O O O Hf O O O Hf Hf Pm O O O Sm O Sm O O O O O Sm O O Pm Pm O Pm Sm O O Sm Sm Pm O O Pm O O", "tags": "111000110001001010101111110011110111101001001100010100001011100110110101222222112212222211212222122111211211212111222212121211211121111121121121111111111111111111111111111111", "positions_angstrom": [[6.819, 2.853, 10.509], [5.631, 8.48, 10.085], [0.654, 7.517, 11.288], [10.055, 2.446, 9.126], [4.059, 4.326, 6.176], [10.076, 6.903, 7.968], [9.856, 8.368, 15.142], [8.063, 1.227, 15.214], [9.13, 8.247, 6.089], [6.52, 6.773, 7.931], [8.006, 0.011, 6.021], [4.994, 9.743, 10.992], [5.602, 4.932, 6.11], [1.937, 6.441, 5.868], [1.421, 7.286, 9.879], [5.473, 0.71, 6.758], [6.154, 2.114, 11.784], [7.048, 4.171, 8.163], [8.153, 9.128, 12.321], [9.766, 10.467, 7.874], [8.776, 0.218, 10.255], [4.467, 9.029, 12.301], [3.791, 0.071, 10.234], [3.263, 1.462, 9.613], [5.407, 5.016, 9.721], [3.156, 4.65, 10.622], [3.003, 5.303, 5.33], [2.064, 6.485, 7.493], [8.828, 9.191, 10.841], [7.202, 2.257, 13.002], [4.321, 2.702, 9.57], [10.362, 9.759, 14.452], [3.913, 1.186, 6.602], [9.411, 4.963, 11.304], [6.84, 4.249, 9.739], [3.661, 9.3, 17.296], [8.924, 4.694, 12.824], [9.46, 9.825, 6.384], [8.051, 5.104, 10.405], [7.665, 1.368, 8.216], [1.809, 9.397, 6.126], [8.162, 8.015, 9.884], [6.841, 5.403, 7.108], [6.835, 9.361, 8.135], [9.844, 6.525, 11.404], [0.373, 2.503, 10.617], [6.793, 7.977, 8.99], [0.389, 10.054, 5.6], [3.007, 0.001, 5.893], [3.95, 4.448, 12.098], [3.948, 2.685, 5.884], [4.013, 4.278, 9.266], [1.074, 7.456, 8.329], [0.328, 6.162, 5.563], [9.141, 1.09, 8.89], [9.542, 6.713, 6.441], [4.972, 5.666, 12.385], [3.537, 4.511, 7.657], [5.954, 0.537, 11.426], [4.728, 2.899, 12.243], [0.21, 4.132, 10.856], [3.166, 1.264, 8.048], [1.465, 8.93, 7.688], [10.254, 1.798, 11.904], [1.893, 1.982, 10.322], [2.218, 7.992, 5.364], [10.427, 8.954, 11.08], [4.325, 9.22, 15.786], [8.254, 5.712, 6.328], [0.572, 1.847, 17.144], [6.946, 0.243, 7.264], [1.648, 2.863, 16.454], [9.835, 8.896, 25.233], [2.832, 2.399, 23.664], [8.08, 4.803, 25.659], [8.084, 0.989, 24.144], [9.83, 2.401, 23.661], [4.582, 0.989, 24.147], [4.598, 5.45, 19.85], [8.069, 1.232, 21.952], [2.832, 7.647, 23.647], [1.083, 10.041, 25.665], [5.462, 3.041, 15.22], [8.086, 10.045, 25.665], [9.834, 5.119, 23.845], [6.334, 8.898, 25.237], [6.332, 10.374, 23.855], [1.085, 6.234, 24.127], [6.15, 6.827, 19.836], [8.085, 6.812, 21.858], [4.58, 10.044, 25.67], [9.877, 1.32, 20.044], [9.838, 7.647, 23.645], [2.834, 3.652, 25.245], [6.333, 3.655, 25.24], [8.081, 2.359, 25.616], [2.753, 2.357, 21.396], [9.832, 3.653, 25.243], [9.835, 10.373, 23.849], [0.421, 7.978, 16.311], [0.859, 10.443, 20.231], [7.366, 3.513, 14.783], [4.585, 2.357, 25.621], [8.261, 3.801, 21.546], [6.149, 7.862, 21.531], [1.083, 0.988, 24.143], [9.836, 2.611, 21.582], [9.517, 3.934, 18.928], [1.083, 7.598, 25.603], [8.064, 0.24, 19.848], [1.084, 4.797, 25.661], [10.001, 7.644, 21.526], [4.846, 5.293, 17.899], [4.614, 1.694, 21.957], [6.333, 5.12, 23.839], [8.086, 7.605, 25.598], [6.328, 2.4, 23.66], [2.835, 5.117, 23.847], [2.798, 7.528, 21.546], [8.084, 6.238, 24.125], [4.282, 8.804, 21.169], [4.585, 4.801, 25.661], [6.722, 9.556, 20.845], [2.833, 8.896, 25.235], [1.284, 8.871, 21.405], [9.214, 2.87, 17.298], [1.079, 2.354, 25.618], [4.554, 6.324, 21.978], [9.46, 9.252, 20.412], [6.393, 1.485, 19.819], [6.335, 7.65, 23.646], [7.608, 9.363, 18.372], [1.065, 1.176, 22.05], [2.663, 0.907, 19.962], [10.029, 6.608, 19.816], [1.015, 3.602, 21.184], [4.587, 7.604, 25.598], [0.755, 9.612, 18.457], [6.487, 2.568, 21.5], [2.833, 10.372, 23.851], [5.643, 0.699, 17.318], [3.387, 3.762, 20.062], [4.584, 6.236, 24.126], [7.314, 10.435, 16.594], [6.365, 6.645, 16.686], [1.59, 7.232, 12.532], [9.396, 3.627, 15.334], [7.366, 3.669, 16.875], [3.657, 7.29, 13.106], [1.555, 2.656, 14.83], [8.996, 0.644, 13.284], [3.669, 0.01, 14.985], [1.071, 6.397, 22.05], [8.502, 8.716, 15.995], [3.161, 2.388, 16.749], [5.944, 9.033, 15.791], [3.71, 2.192, 14.436], [6.091, 4.106, 20.216], [9.589, 7.067, 14.206], [0.529, 4.846, 14.332], [4.721, 10.185, 19.308], [2.858, 6.56, 19.799], [5.322, 2.919, 17.716], [7.848, 6.716, 13.049], [8.141, 6.4, 17.888], [2.856, 4.384, 13.285], [9.462, 8.116, 18.147], [8.025, 5.38, 19.885], [1.555, 10.146, 16.424], [7.013, 5.54, 14.633], [1.208, 4.382, 16.816], [1.196, 4.92, 19.259], [3.814, 7.804, 15.144], [8.367, 1.198, 17.937]]}, "structure_after_r2SCAN": {"cell_angstrom": [10.5, 10.5, 31.0], "elements": "O O Si O Si O Si O O O O Si O Si O O Si O O O O O O Si O O O O Si O O O Si Si Si O O Si O O Si O Si O O Si Si O O Si O Si Si O Si Si O O O O O O O O O O O Si O O Si Si Hf O O Hf O Hf Hf O O O O O O Hf O Hf O O O O O Hf Hf O Hf Hf O O Hf Hf O O Hf Hf Hf O O Hf O Hf O O O O O O Hf Hf O O O Hf O Hf O O O O O O O O O O O O Hf O O O Hf Hf Pm O O O Sm O Sm O O O O O Sm O O Pm Pm O Pm Sm O O Sm Sm Pm O O Pm O O", "tags": "111000110001001010101111110011110111101001001100010100001011100110110101222222112212222211212222122111211211212111222212121211211121111121121121111111111111111111111111111111", "positions_angstrom": [[6.783, 2.868, 10.477], [5.648, 8.506, 10.094], [0.642, 7.572, 11.259], [10.055, 2.446, 9.126], [4.059, 4.326, 6.176], [10.076, 6.903, 7.968], [9.84, 8.47, 14.98], [7.899, 1.331, 15.149], [9.13, 8.247, 6.089], [6.52, 6.773, 7.931], [8.006, 0.011, 6.021], [5.034, 9.771, 11.021], [5.602, 4.932, 6.11], [1.937, 6.441, 5.868], [1.452, 7.331, 9.873], [5.473, 0.71, 6.758], [6.089, 2.182, 11.764], [7.048, 4.171, 8.163], [8.124, 9.128, 12.273], [9.766, 10.467, 7.874], [8.768, 0.25, 10.266], [4.562, 9.052, 12.349], [3.821, 0.103, 10.268], [3.287, 1.477, 9.609], [5.399, 5.051, 9.697], [3.126, 4.664, 10.574], [3.003, 5.303, 5.33], [2.064, 6.485, 7.493], [8.82, 9.206, 10.813], [7.097, 2.439, 12.987], [4.341, 2.717, 9.533], [10.419, 9.863, 14.344], [3.913, 1.186, 6.602], [9.471, 5.007, 11.245], [6.827, 4.277, 9.739], [3.513, 9.321, 17.354], [9.088, 4.728, 12.786], [9.46, 9.825, 6.384], [8.028, 5.115, 10.45], [7.665, 1.368, 8.216], [1.809, 9.397, 6.126], [8.176, 8.03, 9.849], [6.841, 5.403, 7.108], [6.835, 9.361, 8.135], [9.844, 6.579, 11.287], [0.407, 2.573, 10.57], [6.793, 7.977, 8.99], [0.389, 10.054, 5.6], [3.007, 0.001, 5.893], [3.874, 4.46, 12.07], [3.948, 2.685, 5.884], [4.014, 4.29, 9.254], [1.074, 7.456, 8.329], [0.328, 6.162, 5.563], [9.141, 1.09, 8.89], [9.542, 6.713, 6.441], [4.959, 5.622, 12.354], [3.537, 4.511, 7.657], [5.98, 0.584, 11.451], [4.621, 2.901, 12.179], [0.249, 4.21, 10.7], [3.166, 1.264, 8.048], [1.465, 8.93, 7.688], [10.302, 1.935, 11.891], [1.91, 2.008, 10.281], [2.218, 7.992, 5.364], [10.421, 9.011, 11.038], [4.184, 9.141, 15.87], [8.254, 5.712, 6.328], [0.472, 1.811, 17.032], [6.946, 0.243, 7.264], [1.559, 2.883, 16.448], [9.643, 8.98, 25.044], [2.639, 2.483, 23.476], [7.888, 4.887, 25.471], [7.891, 1.073, 23.956], [9.637, 2.485, 23.473], [4.39, 1.073, 23.959], [4.374, 5.511, 19.632], [7.876, 1.273, 21.764], [2.639, 7.731, 23.459], [0.891, 10.125, 25.476], [5.319, 3.136, 15.24], [7.894, 10.129, 25.477], [9.641, 5.204, 23.657], [6.141, 8.982, 25.048], [6.139, 10.458, 23.667], [0.892, 6.318, 23.939], [5.913, 6.89, 19.624], [7.878, 6.89, 21.664], [4.387, 10.128, 25.482], [9.703, 1.351, 19.888], [9.646, 7.731, 23.457], [2.641, 3.736, 25.057], [6.14, 3.74, 25.052], [7.888, 2.443, 25.428], [2.563, 2.42, 21.219], [9.639, 3.737, 25.055], [9.642, 10.458, 23.661], [0.376, 8.089, 16.174], [0.691, 10.491, 20.095], [7.24, 3.52, 14.846], [4.392, 2.441, 25.433], [8.029, 3.827, 21.406], [5.936, 7.91, 21.325], [0.891, 1.072, 23.955], [9.645, 2.679, 21.381], [9.435, 3.891, 18.9], [0.891, 7.682, 25.415], [7.884, 0.26, 19.702], [0.891, 4.881, 25.473], [9.815, 7.69, 21.349], [4.698, 5.285, 17.707], [4.423, 1.752, 21.772], [6.141, 5.204, 23.651], [7.894, 7.689, 25.41], [6.136, 2.484, 23.472], [2.642, 5.201, 23.659], [2.603, 7.591, 21.354], [7.891, 6.322, 23.937], [4.07, 8.861, 20.938], [4.392, 4.885, 25.473], [6.48, 9.626, 20.664], [2.64, 8.98, 25.047], [1.084, 8.925, 21.276], [9.129, 2.842, 17.266], [0.886, 2.438, 25.43], [4.355, 6.397, 21.787], [9.278, 9.294, 20.248], [6.201, 1.553, 19.609], [6.143, 7.734, 23.458], [7.404, 9.383, 18.228], [0.879, 1.257, 21.873], [2.52, 0.94, 19.829], [9.882, 6.633, 19.656], [0.84, 3.675, 21.081], [4.394, 7.688, 25.41], [0.66, 9.67, 18.344], [6.293, 2.612, 21.326], [2.641, 10.456, 23.663], [5.467, 0.76, 17.149], [3.142, 3.823, 19.844], [4.391, 6.32, 23.938], [7.139, 10.47, 16.49], [6.119, 6.627, 16.524], [1.526, 7.328, 12.538], [9.29, 3.69, 15.353], [7.249, 3.608, 16.934], [3.618, 7.278, 13.168], [1.468, 2.772, 14.812], [8.941, 0.726, 13.21], [3.484, -0.153, 14.986], [0.889, 6.447, 21.866], [8.44, 8.875, 15.732], [3.054, 2.354, 16.739], [5.808, 8.964, 15.831], [3.62, 2.111, 14.403], [5.818, 4.122, 20.049], [9.593, 7.125, 14.102], [0.422, 4.855, 14.354], [4.551, 10.318, 19.225], [2.64, 6.605, 19.614], [5.191, 2.95, 17.666], [7.762, 6.735, 12.948], [7.958, 6.427, 17.638], [2.738, 4.487, 13.215], [9.324, 8.156, 17.957], [7.814, 5.403, 19.658], [1.458, 10.188, 16.362], [6.933, 5.559, 14.623], [1.128, 4.383, 16.884], [1.012, 4.978, 19.225], [3.776, 7.652, 15.309], [8.271, 1.144, 17.812]]}, "notes_on_the_results": {"known_limit": "Where our DFT code holds a lanthanide's 4f shell in the core, it uses pslibrary's PAW files with an added f projector. That projector was set by agreement with VASP, so a repeat in VASP isn't wholly independent. "}, "run_times": ["melt and quench of 2 cells with the learned potential PET-MAD, 64 runs (174 atoms): 3,325 to 5,804 s each on 4 vCPUs (AMD EPYC, Intel Xeon).", "r²SCAN relaxation in our DFT code, 128 runs (174 atoms): 193 to 1,130 s each on 16 vCPUs (AMD EPYC, Intel Xeon).", "HSE06 single point in our DFT code, 4 runs (174 atoms): 570 to 1,102 s each on 16 vCPUs (AMD EPYC, Intel Xeon)."]}